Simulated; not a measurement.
{"formula": "KGaH3BP2O10", "space_group": "C2/c", "property": "band gap", "method": {"name": "HSE06, without phonons or spin–orbit coupling, but for the values that name the coupling", "program": "dft"}, "structure": {"cell": {"a": 10.845, "b": 8.169, "c": 9.292, "beta": 116.41}, "sites": [["K", "4e", 0, 0.1313, 0.25], ["Ga", "4c", 0.25, 0.25, 0], ["H", "4d", 0.25, 0.25, 0.5], ["H", "8f", -0.0055, 0.3064, 0.9235], ["B", "4e", 0, 0.5432, 0.25], ["P", "8f", 0.2356, 0.0659, 0.6862], ["O", "8f", 0.063, 0.3559, 0.8966], ["O", "8f", 0.1044, 0.4357, 0.2424], ["O", "8f", 0.1778, 0.0987, 0.1053], ["O", "8f", 0.1812, 0.2085, 0.5651], ["O", "8f", 0.1938, 0.0948, 0.82]], "relaxed_in": "r²SCAN", "starting_structure": "a measured one from the Crystallography Open Database"}, "values": {"band_gap_eV": 7.13, "gap_type": "direct", "valence_top_at": "Γ", "conduction_bottom_at": "Γ", "least_direct_gap_eV": 7.13, "band_gap_with_spin_orbit_eV": 7.13}, "ground_state": {"method": "r²SCAN", "program": "dft", "energy_above_hull_meV_per_atom": 0, "band_gap_eV": 5.89, "magnetic_order": "none"}, "notes_on_the_results": {"notes": ["Spin–orbit coupling doesn't change the gap in r²SCAN on this structure, and so is taken not to change HSE06's."], "on_the_method": {"known_error": "In our tests on 19 crystals other than halides to which it gave over 6 eV, HSE06 missed the measured gap, mostly an edge of absorption, by 0.65 eV on average, and was usually too narrow."}}, "run_times": {"this_property": ["HSE06 single point with band energies (36 atoms, 16 k-points, bands at 3 k-points): 27 s on 16 vCPUs (AMD EPYC).", "r²SCAN+SOC single point with band energies (36 atoms, 32 k-points, with a search for the band edges over many further k-points): 55 s on 16 vCPUs (AMD EPYC).", "Together these used 22 vCPU-minutes.", "Of these, the runs added for a study of the band edges with spin–orbit coupling (methods run: r²SCAN+SOC) used 15 vCPU-minutes.", "A calculation may also rest on runs that weren't added for it."]}}